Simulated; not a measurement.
{"formula": "Na2YbCdSb2", "space_group": "Pmc2_1", "property": "electric field gradients and quadrupole couplings", "method": {"name": "r²SCAN+rVV10", "program": "dft", "known_error": "In our tests on 74 crystals, 83 quadrupole couplings of various elements lay typically 10% from the measured ones, and within 25% four times in five, though small ones can be far off."}, "notes": ["The gradients are for atoms at rest. Vzz is the tensor's principal value of largest size. A coupling is the size of eQVzz/h, for the isotope's tabulated quadrupole moment Q (Stone, IAEA, INDC(NDS)-0833, 2021). A site's number counts its element's sites in the structure's order.", "Spin–orbit coupling is left out, which can move the gradients at and beside Yb and Sb. In our tests it moved some heavy elements' by next to nothing, and Bi's in Bi₂Se₃ by over half.", "The remaining notes are on the crystal's structure and ground state.", "r²SCAN binds trivalent Yb too weakly, by about 0.6 eV for each Yb atom beyond its usual error, and divalent YbCl₂ by 0.4, in our tests against measurement.", "r²SCAN puts ytterbium's filled 4f states too high, so the real gap may be much wider than r²SCAN's."], "structure": {"cell": {"a": 4.616, "b": 9.124, "c": 7.695}, "sites": [["Na", "2a", 0, 0.1696, 0], ["Na", "2b", 0.5, 0.0773, 0.316], ["Yb", "2a", 0, 0.4441, 0.3753], ["Cd", "2b", 0.5, 0.313, 0.7116], ["Sb", "2a", 0, 0.1573, 0.5961], ["Sb", "2b", 0.5, 0.3811, 0.0911]], "relaxed_in": "r²SCAN+rVV10", "starting_structure": "a calculated one from the Materials Project"}, "values": {"sites": {"Na1": {"Vzz_1e21_V_per_m2": -0.54, "asymmetry": 0.71, "isotope": "23Na", "quadrupole_coupling_size_MHz": 1.36, "highest_NQR_line_MHz": 0.735}, "Na2": {"Vzz_1e21_V_per_m2": 0.29, "asymmetry": 0.19, "isotope": "23Na", "quadrupole_coupling_size_MHz": 0.719, "highest_NQR_line_MHz": 0.362}, "Yb": {"Vzz_1e21_V_per_m2": null}, "Cd": {"Vzz_1e21_V_per_m2": 5.43, "asymmetry": 0.74}, "Sb1": {"Vzz_1e21_V_per_m2": -17.9, "asymmetry": 0.25, "Vzz_axis": "at 86° to its shortest bond (to Cd)", "isotope": "121Sb", "quadrupole_coupling_size_MHz": 235, "highest_NQR_line_MHz": 69.5}, "Sb2": {"Vzz_1e21_V_per_m2": 16.5, "asymmetry": 0.76, "Vzz_axis": "at 23° to its shortest bond (to Cd)", "isotope": "121Sb", "quadrupole_coupling_size_MHz": 217, "highest_NQR_line_MHz": 59.8}}}, "ground_state": {"method": "r²SCAN+rVV10", "program": "dft", "energy_above_hull_meV_per_atom": 0, "magnetic_order": "none"}, "notes_on_the_results": {"notes": ["In 10²¹ V/m², Vzz comes out as +4.61 (asymmetry 0.70) at Yb. That isn't given as a value, since the f shell may be partly filled, and this calculation can't be relied on for which of its orbitals are filled.", "By Löwdin's projections, Sb1's p orbital along the axis of Vzz holds 1.59 electrons, and the two across it 1.45 each on average; Sb2's p orbital along the axis of Vzz holds 1.37 electrons, and the two across it 1.45 each on average. These counts move charge from anions to cations, so they compare only between sites with like neighbours, and to about 0.03 electron. In our tests an imbalance of under 0.2 electron followed the gradient poorly."]}, "run_times": {"this_property": ["r²SCAN+rVV10 single point with electric field gradients, 2 runs (12 atoms): 32 s (280 k-points) and 53 s (588 k-points) on 16 vCPUs (AMD EPYC).", "r²SCAN+rVV10 single point (12 atoms, 280 k-points): 35 s on 16 vCPUs (AMD EPYC).", "Together these used 32 vCPU-minutes."]}}